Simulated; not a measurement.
{"formula": "CsBaVS4", "space_group": "Pnma", "property": "relaxed structure and formation energy", "method": {"name": "r²SCAN+rVV10", "program": "dft", "known_error": "On compounds with a large volume per atom in our tests, it missed measured formation enthalpies by 0.06 eV per atom and volumes by 1.7% on average. Its competing phases and elements may have used any of our builds. Put on one zero, their energies agreed within 0.13 meV per atom in nine of ten, but about one magnetic run in fifty ended in another state."}, "notes": ["A learned potential took the relaxation's first steps, and DFT finished it. No distortion of lower symmetry was looked for, except any that an order of spins or orbitals brings, so the crystal may be unstable against one.", "The hull is built from a list of measured and predicted phases of these elements, in the same method. Most of those were relaxed by a learned potential and then loosely by DFT, which in a few left the potential's cell as it was.", "In our tests the cohesive energies of 22 transition metals missed by 0.4 eV per atom on average, and a compound carries its elements' errors in proportion.", "A label such as S1 counts that element's sites, in the structure's order.", "The formation energy is relative to bcc Cs, bcc Ba, bcc V and orthorhombic S₈.", "Our list of phases has no other structure of this formula, so none was compared.", "The gap in r²SCAN+rVV10 is typically 20 to 30% too narrow, by our tests."], "structure": {"cell": {"a": 11.838, "b": 6.819, "c": 10.017}, "sites": [["Cs", "4c", 0.0657, 0.25, 0.1313], ["Ba", "4c", 0.1524, 0.25, 0.5941], ["V", "4c", 0.3289, 0.25, 0.8802], ["S", "4c", 0.4203, 0.25, 0.0647], ["S", "4c", 0.4395, 0.25, 0.7103], ["S", "8d", 0.2226, -0.0021, 0.8662]], "relaxed_in": "r²SCAN+rVV10", "before_relaxation": {"source": "a calculated one from the Materials Project", "space_group": "Pnma", "cell": {"a": 12.155, "b": 6.959, "c": 10.156}, "sites": [["Cs", "4c", 0.0665, 0.25, 0.1331], ["Ba", "4c", 0.1495, 0.25, 0.5948], ["V", "4c", 0.3306, 0.25, 0.8809], ["S", "4c", 0.4224, 0.25, 0.0627], ["S", "4c", 0.4392, 0.25, 0.7124], ["S", "8d", 0.2257, 0.0012, 0.868]]}}, "values": {"formation_energy_eV_per_atom": -1.668, "energy_above_hull_meV_per_atom": 0, "cohesive_energy_eV_per_atom": 4.56, "band_gap_eV": 1.7, "gap_is_direct": true, "least_direct_gap_eV": 1.7, "density_g_per_cm3": 3.69, "volume_Å3_per_atom": 28.88, "magnetic_order": "none", "dimensions_of_bonding": 3, "is_polar": false, "nearest_neighbours_Å": {"V–S": 2.14, "Ba–S": 3.17, "Cs–S": 3.5}, "neighbours": {"Cs": "10 S at 3.50 to 3.83 Å [1 more S at 4.25 Å]", "Ba": "9 S at 3.17 to 3.59 Å and 1 V at 3.55 Å", "V": "4 S (3 at 2.14 and 1 at 2.15 Å) [VS₄ tetrahedron]", "S1": "1 V at 2.14 Å, 3 Ba (1 at 3.17 and 2 at 3.53 Å) and 1 Cs at 3.50 Å", "S2": "1 V at 2.15 Å, 2 Ba at 3.19 and 3.59 Å and 3 Cs (2 at 3.50 and 1 at 3.73 Å)", "S3": "1 V at 2.14 Å, 2 Ba at 3.20 and 3.33 Å and 3 Cs (1 at 3.67, 1 at 3.81 and 1 at 3.83 Å)"}, "lowest_mixture_of_other_formulas": [{"formula": "Cs4BaV2S8", "space_group": "Ibam", "share_of_atoms": 0.536, "formation_energy_eV_per_atom": -1.563, "structure_is_by_analogy": true}, {"formula": "Ba3V2S8", "space_group": "R-3m", "share_of_atoms": 0.464, "formation_energy_eV_per_atom": -1.718, "structure_is_from": "OQMD"}], "energy_above_that_mixture_meV_per_atom": -33}, "notes_on_the_results": {"notes": ["Through its 9 S, Ba shares a face with 1 V, edges with 2 Ba and 3 V, and corners with 8 Ba. Through its 4 S, V shares a face with 1 Ba, and edges with 3 Ba. That count leaves out Cs.", "The relaxed crystal is itself among the listed phases, one from the Materials Project, and the Materials Project or the COD lists a sample in its space group.", "No moments survive from a start with parallel spins.", "The band gap is direct, at a point near k = (0, 0, 0.3). The valence bands are as high at the zone-boundary point k = (0, 0, 0.5), to within 0.01 eV. Here k is in the reciprocal axes of the conventional cell."]}, "run_times": {"relaxation_and_ground_state": ["The learned potential PET-OMat, first guess at the structure, which DFT may not use (28 atoms): 8 s on 4 vCPUs (Intel Xeon).", "r²SCAN+rVV10 single point, 2 runs (28 atoms): 15 s (54 k-points) and 20 s (12 k-points, spin-polarised) on 16 vCPUs (AMD EPYC).", "r²SCAN+rVV10 relaxation (28 atoms, 12 k-points, 7 steps): 18 s on 16 vCPUs (AMD EPYC).", "r²SCAN+rVV10 single point with band energies, 2 runs (28 atoms, 12 k-points): 11 s (bands at 13 k-points) and 17 s (bands at 48 k-points) on 16 vCPUs (AMD EPYC).", "Together these used 22 vCPU-minutes."]}}